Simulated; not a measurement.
{"material": "amorphous Ge₁₄Ag₁₂Te₅₅Se₁₉", "family": "selector and phase-change alloys", "design": {"base": "Te", "second": "Ge", "second_percent": 14, "third": "Ag", "third_percent": 12, "fourth": "Se", "fourth_percent": 19}, "nominal_atomic_percent": {"Ag": 12.0, "Ge": 14.0, "Se": 19.0, "Te": 55.0}, "method": "One cell of this glass, which learned potentials quenched from the melt and DFT then relaxed. One cell's values scatter about the glass's. The melts were cooled under a load, which was chosen to bring six trial glasses near their measured densities. So fast a quench leaves more disorder than a real glass has, and the composition may really crystallise or unmix. VASP then calculated the cells in r²SCAN+rVV10 at one k-point, without spin. A cell counts as relaxed if no force is over 0.15 eV/Å. A learned potential proposes how the ions follow a strain or a field, and directions in which it slides are pinned. That can leave one cell's modulus a fifth too high. The moduli are Voigt's averages, an upper bound. Neighbours are counted within 0.4 Å of the sum of their covalent radii but not across four-membered rings, and their means are over the atoms. The mean bond length averages each kind of bond's median. The formation energy is from the elements' crystals and molecules, whose runs had their own cutoff and k-meshes, with no correction. The electrons' responses are plain r²SCAN's. The spectrum is of independent electrons on a finer mesh, with the empty bands raised by HSE06's shift. Tauc's line is fitted where α is 100,000 to 400,000 per cm. The index is at 1550 nm, from that spectrum alone. The index leaves out the defects' absorption, below the Tauc gap or under 0.25 eV in r²SCAN. A nearly gapless cell's index can be a fifth from the others'.", "check_against_measurements": {"summary": "Against measurements on chalcogenide films and glasses, this method's mean error, and its root-mean-square error in a change, were: density 3% low and 4% (32 cases, and 1 with no value); Young's modulus 14% low and 20% (32 cases); index 7% high and 11% (18 cases); dielectric constant κ 4% high and 24% (8 cases, and 2 with no value); Tauc gap 22% low and 29% (27 cases). Over amorphous materials of all sorts, they were 1% high and 2% for 50 bond lengths, and 1% high and 13% for 53 coordination numbers. Between like materials the Tauc gap did no better than predicting no change. There were too few cases to judge dielectric constant κ. No formation energy or thermal conductivity was compared.", "properties": {"density": {"bar": "met", "least_change_taken_as_resolved": "10%"}, "Young's modulus": {"bar": "missed, with an error in a change of 20%, against a bar of 13% and 44% for predicting no change", "least_change_taken_as_resolved": "22%"}, "refractive index": {"bar": "missed, with an error in a change of 11%, against a bar of 3.5% and 22% for predicting no change", "least_change_taken_as_resolved": "13%"}, "mean bond length": {"bar": "missed, with an error in a change of 2.7% among films, against a bar of 2% and 22% for predicting no change", "least_change_taken_as_resolved": "4%"}, "mean coordination number": {"bar": "missed, with an error in a change of 13% (15% among films), against a bar of 10% and 69% for predicting no change", "least_change_taken_as_resolved": "17%"}}, "failed": {"Tauc gap, between like materials": "an error in a change of 29%, against a bar of 9% and 24% for predicting no change"}}, "atoms_in_the_cell": {"Ag": 12, "Ge": 14, "Se": 19, "Te": 55}, "density_g_per_cm3": 5.747, "youngs_modulus_gpa": 22.428, "mean_coordination": 3.1, "mean_bond_length_angstrom": 2.735, "formation_energy_ev_per_atom": 0.018, "refractive_index": 4.532, "bulk_modulus_gpa": 19.941, "shear_modulus_gpa": 8.544, "hse06_gap_between_levels_at_gamma_ev": 0.373, "failures": ["It gave no response to a field. Its gap in r²SCAN is under 0.25 eV, which is too narrow for a finite field."], "structure_from_the_learned_potential": {"cubic_cell_side_angstrom": 14.426, "positions_angstrom": {"Ag": [[0.073, 13.672, 1.422], [4.004, 0.286, 2.608], [13.6, 9.632, 14.151], [3.103, 0.007, 11.155], [3.17, 8.99, 4.331], [8.375, 9.641, 8.326], [7.997, 0.788, 11.484], [1.947, 2.342, 9.76], [11.435, 9.936, 3.83], [6.577, 4.963, 9.314], [7.084, 2.108, 6.748], [12.708, 1.565, 0.958]], "Ge": [[9.755, 3.892, 7.915], [3.847, 7.9, 14.069], [5.068, 5.623, 4.921], [4.261, 10.393, 8.881], [11.196, 8.917, 10.803], [12.281, 10.366, 8.318], [8.483, 5.649, 13.696], [8.076, 10.276, 1.145], [6.591, 2.422, 1.077], [12.634, 3.222, 9.41], [6.498, 11.53, 6.029], [5.44, 3.149, 12.007], [13.977, 10.151, 4.097], [9.89, 0.452, 14.291]], "Se": [[8.15, 4.175, 1.287], [4.616, 2.913, 14.239], [4.636, 6.568, 10.383], [2.104, 9.519, 9.103], [13.498, 12.074, 7.194], [5.748, 2.253, 3.244], [10.938, 4.833, 9.744], [11.008, 2.373, 13.313], [5.188, 7.801, 5.771], [11.244, 11.268, 10.267], [5.424, 1.142, 10.694], [0.849, 8.806, 5.635], [4.237, 11.094, 6.591], [9.177, 7.88, 10.21], [5.819, 10.985, 0.988], [4.742, 12.402, 10.073], [0.754, 12.845, 8.661], [5.953, 8.807, 9.329], [10.947, 14.108, 1.767]], "Te": [[0.791, 9.238, 1.925], [4.562, 2.81, 8.433], [7.304, 0.186, 14.352], [0.964, 1.506, 14.345], [13.215, 6.93, 4.998], [12.583, 5.954, 12.755], [14.425, 6.547, 2.464], [9.127, 11.424, 3.234], [10.493, 14.056, 11.924], [11.25, 3.086, 5.857], [6.33, 13.555, 4.327], [7.784, 12.437, 8.139], [3.494, 11.837, 3.202], [7.56, 9.985, 11.592], [9.345, 11.138, 13.492], [4.843, 8.299, 2.053], [7.461, 9.52, 4.626], [0.408, 0.908, 7.876], [1.854, 6.194, 14.284], [1.782, 3.044, 2.472], [0.694, 7.855, 12.323], [13.28, 8.202, 9.356], [2.861, 6.962, 7.862], [2.192, 11.967, 0.527], [0.985, 5.486, 9.338], [11.243, 8.41, 13.38], [14.118, 3.298, 11.511], [3.582, 14.376, 14.309], [8.168, 7.718, 1.772], [10.883, 5.346, 4.14], [1.251, 12.144, 4.88], [8.893, 1.584, 8.823], [4.825, 0.553, 6.62], [2.287, 1.243, 4.594], [11.883, 0.865, 8.57], [4.481, 5.533, 2.398], [7.894, 3.861, 11.607], [14.214, 14.393, 4.003], [13.907, 4.105, 7.27], [5.78, 6.667, 12.868], [8.193, 5.902, 7.289], [10.584, 9.599, 6.574], [10.986, 4.682, 0.238], [0.448, 0.233, 11.732], [3.064, 9.504, 12.141], [12.745, 12.332, 14.23], [7.35, 4.338, 5.076], [9.838, 12.798, 6.293], [0.461, 11.878, 12.45], [3.241, 4.405, 11.306], [3.21, 4.416, 6.357], [10.924, 7.731, 2.143], [13.496, 3.441, 2.89], [5.409, 11.631, 12.656], [8.688, 0.603, 4.921]]}}, "structure_relaxed_by_dft": {"cubic_cell_side_angstrom": 14.627, "positions_angstrom": {"Ag": [[14.535, 13.918, 1.461], [3.981, 0.345, 2.662], [13.947, 9.723, 14.221], [3.154, 14.52, 11.381], [3.024, 8.781, 4.128], [8.593, 9.737, 8.437], [7.953, 0.556, 11.636], [1.841, 2.092, 10.053], [11.482, 10.176, 3.829], [7.003, 5.328, 9.739], [7.023, 2.075, 6.986], [12.848, 1.676, 0.874]], "Ge": [[9.896, 4.076, 8.061], [4.047, 8.004, 14.22], [5.156, 5.732, 5.023], [4.363, 10.523, 8.997], [11.375, 9.013, 10.966], [12.447, 10.519, 8.448], [8.613, 5.594, 13.965], [8.145, 10.406, 1.163], [6.602, 2.495, 1.157], [12.808, 3.417, 9.557], [6.628, 11.713, 6.227], [5.555, 3.12, 12.192], [14.067, 10.202, 4.027], [9.968, 0.481, 14.538]], "Se": [[8.274, 4.139, 1.366], [4.688, 3.028, 14.428], [4.836, 6.66, 10.623], [2.208, 9.65, 9.205], [13.656, 12.237, 7.312], [5.709, 2.291, 3.307], [11.086, 5.01, 9.916], [11.099, 2.286, 13.378], [5.151, 7.958, 5.706], [11.373, 11.377, 10.411], [5.477, 1.079, 10.921], [0.87, 9.025, 5.6], [4.369, 11.127, 6.683], [9.343, 7.955, 10.38], [5.892, 11.047, 0.891], [4.759, 12.553, 10.191], [0.672, 13.15, 8.769], [6.123, 8.993, 9.421], [11.107, 14.453, 1.802]], "Te": [[0.816, 9.282, 1.893], [4.665, 2.849, 8.583], [7.368, 0.267, 0.018], [0.967, 1.482, 14.505], [13.404, 6.999, 4.886], [12.849, 5.959, 12.892], [0.006, 6.52, 2.404], [9.141, 11.73, 3.241], [10.408, 14.169, 12.166], [11.429, 3.295, 5.994], [6.38, 13.805, 4.553], [8.022, 12.592, 8.298], [3.477, 12.077, 3.312], [7.694, 10.035, 11.675], [9.525, 11.082, 13.673], [4.937, 8.369, 2.074], [7.572, 9.817, 4.668], [0.344, 0.996, 7.981], [2.055, 6.28, 14.228], [1.773, 3.08, 2.399], [0.745, 8.007, 12.462], [13.516, 8.395, 9.525], [2.863, 7.165, 7.903], [2.241, 12.146, 0.679], [1.131, 5.612, 9.472], [11.54, 8.517, 13.571], [14.331, 3.367, 11.658], [3.498, 14.555, 14.583], [8.264, 7.849, 1.859], [11.033, 5.493, 4.195], [1.189, 12.188, 4.918], [8.98, 1.808, 9.02], [4.822, 0.401, 6.689], [2.171, 1.34, 4.582], [11.956, 1.068, 8.732], [4.654, 5.547, 2.482], [8.047, 3.818, 11.869], [14.424, 14.573, 4.077], [14.089, 4.354, 7.445], [6.013, 6.812, 12.946], [8.282, 6.06, 7.425], [10.789, 9.78, 6.635], [11.15, 4.67, 0.098], [0.481, 0.167, 11.899], [3.274, 9.718, 12.391], [12.97, 12.35, 14.486], [7.4, 4.374, 5.33], [9.985, 13.019, 6.382], [0.482, 11.981, 12.74], [3.421, 4.298, 11.144], [3.308, 4.511, 6.517], [11.015, 7.985, 2.144], [13.704, 3.511, 2.788], [5.548, 11.72, 12.716], [8.749, 0.641, 5.148]]}}, "run_times": ["melt and quench on the learned potential PET-MAD-S 1.6 (with VASP's single points, to correct its pressure), 6 runs (100 atoms): 5,778 to 9,433 s each on 4 vCPUs (AMD EPYC).", "r²SCAN+rVV10 relaxation in VASP, 6 runs (100 atoms): 686 to 1,480 s each on 16 vCPUs (AMD EPYC, Intel Xeon).", "a step, with no result, 4 runs: 103 to 127 s each on 16 vCPUs (AMD EPYC).", "r²SCAN+rVV10 elastic constants in VASP, 6 runs (100 atoms): 1,266 to 2,014 s each on 16 vCPUs (AMD EPYC).", "HSE06 levels in VASP, 4 runs (100 atoms): 300 to 313 s each on 16 vCPUs (AMD EPYC).", "r²SCAN optical spectrum in VASP, 4 runs (100 atoms): 755 to 1,022 s each on 16 vCPUs (AMD EPYC)."]}